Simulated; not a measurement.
{"formula": "Fe2V4O13", "space_group": "P2_1/c", "property": "vacancy", "of": {"defect": "V vacancy", "site": ["V", "4e", 0.2538, 0.2237, 0.6721], "charge": 0}, "method": {"name": "r²SCAN+U (U = 2.5 eV on Fe and 1 eV on V) supercell, relaxed in a fixed cell", "program": "dft", "known_error": ""}, "notes": ["It is in an antiferromagnetic supercell of 152 atoms that repeats every 12.6 Å.", "With a U, the energy of elemental V has a shift that is fitted to measured formation enthalpies.", "In the compound the chemical potential of V is at most its element's, and wherever it is lower, the vacancy costs less by as much.", "Only the neutral defect was calculated, though in a crystal with a gap a charged one may cost less.", "An element's sites are numbered in the order in which the structure lists them.", "The remaining notes are on the crystal's structure and ground state.", "In our tests on oxides, the gap in r²SCAN with a U missed measured ones by 0.5 eV on average, and was about as often too wide as too narrow.", "r²SCAN+U can choose the wrong magnetic order, or give one to a crystal that really has none."], "values": {"formation_energy_with_its_atom_put_in_its_element_eV": 10.48, "element_as": "V's fitted energy", "change_of_net_moment_muB": 1.0}, "structure": {"cell": {"a": 8.359, "b": 9.421, "c": 14.614, "beta": 102.63}, "sites": [["Fe", "4e", 0.193, 0.0006, 0.0073], ["Fe", "4e", 0.3052, 0.0011, 0.4837], ["V", "4e", 0.0418, 0.7097, 0.0919], ["V", "4e", 0.1405, 0.7405, 0.8239], ["V", "4e", 0.2538, 0.2237, 0.6721], ["V", "4e", 0.4683, 0.2134, 0.9057], ["O", "4e", 0.0084, 0.6178, 0.5464], ["O", "4e", 0.0571, 0.1668, 0.6845], ["O", "4e", 0.1386, 0.6157, 0.0243], ["O", "4e", 0.1414, 0.1371, 0.4116], ["O", "4e", 0.1602, 0.6155, 0.3902], ["O", "4e", 0.1579, 0.7136, 0.2093], ["O", "4e", 0.2326, 0.1156, 0.125], ["O", "4e", 0.28, 0.6196, 0.8702], ["O", "4e", 0.319, 0.1128, 0.6006], ["O", "4e", 0.3469, 0.6399, 0.5763], ["O", "4e", 0.3496, 0.116, 0.9588], ["O", "4e", 0.3872, 0.2245, 0.7834], ["O", "4e", 0.493, 0.1151, 0.4527]], "relaxed_in": "r²SCAN+U (U = 2.5 eV on Fe and 1 eV on V)", "starting_structure": "a measured one from the Crystallography Open Database"}, "ground_state": {"method": "r²SCAN+U", "program": "dft", "energy_above_hull_meV_per_atom": 0, "magnetic_order": "antiferromagnetic"}, "notes_on_the_results": {"notes": ["Of the sites that DFT relaxed, the cheapest is V3.", "Relaxing moves the nearest atoms: 4 O by between 0.34 Å inwards and 0.11 Å outwards. That counts only the distance from the site, and the whole move is up to 2.42 Å. The distances that shorten by 0.4 Å or more, to under 3.6 Å, are 1 O–O from 2.70 to 1.22 Å, 1 O–O from 2.81 to 1.59 Å, 1 O–V from 4.46 to 2.91 Å, 1 Fe–O from 4.27 to 2.79 Å, 1 O–O from 2.83 to 2.30 Å, 1 O–O from 4.46 to 3.06 Å and 5 more, which may include new bonds.", "The crystal's gap in r²SCAN+U is 2.61 eV, and the vacancy leaves 3.0 electrons in it, about 0.4 eV above the valence band. Further filled levels lie up to about 0.3 eV above the valence band.", "If V's charge in the crystal is +5, as was assumed, its vacancy leaves five holes. A U can hold them on single atoms, so relaxations were started with them on chosen atoms, and with none chosen. In the lowest, no single atom with a U takes up much of them. Of the four starts, one ended in that state. The start on 1 Fe at 3.5 Å, 1 Fe at 3.6 Å, 1 Fe at 4.8 Å and 2 Fe at 5.2 Å ended with them on no single atom with a U, 0.09 eV higher. The start on 1 Fe at 4.8 Å, 3 Fe at 5.2 Å and 1 Fe at 5.5 Å ended with them on no single atom with a U, 0.70 eV higher. The start with none chosen ended with them on no single atom with a U, 0.25 eV higher, and with a net moment of 3.0 μB in the cell against the lowest's 1.0. No start put a lone hole on a single anion. Other placements may be lower.", "A learned potential (PET-OMat) gave DFT its first guesses. It also pushed the atoms around this vacancy to look for other minima, and the lowest that it reached in that way led DFT to the same energy as another starting structure. Five further starting structures for DFT, on one of the sites, had a new bond or two between the vacancy's anions, or one anion moved into the empty site. Those gave no clearly lower form. Also relaxed: V2 from its first guess, 0.17 eV higher (its largest move is O's 2.15 Å and its shortest new contact is O–O at 1.20 Å); V3 from a starting structure with bonded anions, 0.25 eV higher (its largest move is O's 1.33 Å, its shortest new contact is O–O at 1.20 Å and its highest filled level lies about 0.4 eV above the valence band); V4 from its first guess, 0.33 eV higher (its largest move is O's 1.77 Å, its shortest new contact is O–O at 1.28 Å and its highest filled level lies about 0.6 eV above the valence band); V3 from a starting structure with an anion in the empty site, 0.42 eV higher; V4 from a pushed guess, 0.49 eV higher; V2 from a pushed guess, 0.49 eV higher; V3 from a starting structure with bonded anions, 1.11 eV higher; V3 from a starting structure with an anion in the empty site, 1.32 eV higher; V3 from a starting structure with bonded anions, 2.09 eV higher. A further site was relaxed only with that potential, which puts V1 higher, though it can misrank them."]}, "run_times": {"this_property": ["Choice of a supercell: 2 s on 16 vCPUs (AMD EPYC).", "The learned potential PET-OMat, relaxations of a supercell with a vacancy (151 atoms, 4 defect positions): 13 min on 16 vCPUs (AMD EPYC).", "r²SCAN+U relaxation in a fixed cell, 36 runs (3 k-points, spin-polarised): from 2.3 min (152 atoms, 6 steps) to 23 min (151 atoms, 45 steps) on 16 vCPUs (AMD EPYC), summing to 5.6 h.", "r²SCAN+U single point, 3 runs (spin-polarised): from 27 s (76 atoms, 6 k-points) to 2.3 min (151 atoms, 8 k-points) on 16 vCPUs (AMD EPYC), summing to 3.9 min.", "Together these used 94 vCPU-hours.", "Its runs, timed or not, include those on the perfect crystal, but not any shared ones behind its element's energy."]}}